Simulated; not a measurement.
{"formula": "K3Np2PuTe6", "space_group": "C2/m", "property": "electric field gradients and quadrupole couplings", "method": {"name": "r²SCAN+rVV10", "program": "dft", "known_error": "In our tests on 74 crystals, none a known magnet or with a U, 83 quadrupole couplings lay typically 10% from the measured ones, but small ones can be far off, and in four salts with nearly degenerate d orbitals Fe's Mössbauer splittings were mostly 1.6 to 3 times too large."}, "notes": ["The gradients are for atoms at rest. Vzz is the tensor's principal value of largest size. A coupling is the size of eQVzz/h, for the isotope's tabulated quadrupole moment Q (Stone, IAEA, INDC(NDS)-0833, 2021). A site's number counts its element's sites in the structure's order.", "Spin–orbit coupling is left out, which can move the gradients at and beside Np, Pu and Te. In our tests it moved some heavy elements' by next to nothing, and Bi's in Bi₂Se₃ by over half.", "The gradients are those of the magnetic state, whose order, uneven filling of the orbitals or slight distortion can give a site a gradient or an asymmetry that the structure's symmetry forbids. Where it makes a site's atoms differ, the largest is given. An NQR line leaves out the hyperfine field of that order, which would split it.", "The remaining notes are on the crystal's structure and ground state.", "A partly filled 5f shell has several states in r²SCAN, and a calculation can end in one that is up to 0.1 eV per atom above the lowest, with another gap and another ranking of the magnetic orders.", "The ground state's moments on neptunium and plutonium are the spins alone, without the orbital moments that spin–orbit coupling brings. The real moments on neptunium and plutonium, and their order, may be quite different, or they may vanish.", "The ground state's two gaps alone don't show whether spin–orbit coupling has inverted the bands.", "With moments on an open 5f shell, the gap in r²SCAN+rVV10 was typically one to two thirds of HSE06's in our tests, both without spin–orbit coupling, which may narrow them.", "With spin–orbit coupling a gap in r²SCAN+rVV10 is usually too narrow, unless the bands are inverted, so it needn't be nearer the real one than the gap without.", "r²SCAN+rVV10 can choose the wrong magnetic order, or give one to a crystal that really has none."], "caution": "Some of these results are doubtful; see the notes after them.", "structure": {"cell": {"a": 7.942, "b": 13.736, "c": 8.487, "beta": 108.17}, "sites": [["K", "2a", 0, 0, 0], ["K", "4g", 0, 0.3328, 0], ["Np", "4h", 0, 0.1665, 0.5], ["Pu", "2d", 0, 0.5, 0.5], ["Te", "4i", 0.2391, 0, 0.7161], ["Te", "8j", 0.2381, 0.3337, 0.7156]], "relaxed_in": "r²SCAN+rVV10", "starting_structure": "a calculated one from the Alexandria database"}, "values": {"sites": {"K1": {"Vzz_1e21_V_per_m2": -0.74, "asymmetry": 0.03, "Vzz_axis": "at 49° to its shortest bond (to Te)", "isotope": "39K", "quadrupole_coupling_size_MHz": 1.08, "highest_NQR_line_MHz": 0.541}, "K2": {"Vzz_1e21_V_per_m2": -0.74, "asymmetry": 0.01, "Vzz_axis": "at 49° to its shortest bond (to Te)", "isotope": "39K", "quadrupole_coupling_size_MHz": 1.08, "highest_NQR_line_MHz": 0.541}, "Np": {"Vzz_1e21_V_per_m2": null}, "Pu": {"Vzz_1e21_V_per_m2": null}, "Te1": {"Vzz_1e21_V_per_m2": -1.74, "asymmetry": 0.67}, "Te2": {"Vzz_1e21_V_per_m2": -0.59, "asymmetry": 0.68}}}, "ground_state": {"method": "r²SCAN+rVV10", "program": "dft", "energy_above_hull_meV_per_atom": 0, "magnetic_order": "ferromagnetic"}, "notes_on_the_results": {"notes": ["In 10²¹ V/m², Vzz comes out as +4.73 (asymmetry 0.02) at Np and +3.87 (asymmetry 0.94) at Pu. That isn't given as a value, since the f shell may be partly filled, and this calculation can't be relied on for which of its orbitals are filled.", "Where the asymmetry is near 1, Vzz's sign and axis say little."]}, "run_times": {"this_property": ["r²SCAN+rVV10 single point with electric field gradients (12 atoms, 144 k-points, spin-polarised): 14 min on 16 vCPUs (Intel Xeon)."]}}